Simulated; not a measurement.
{"formula": "Sn2As2Te5", "space_group": "P-3m1", "property": "refractive index and optical absorption", "method": {"name": "r²SCAN+rVV10 by independent particles, moved to HSE06's gap, without excitons, local fields, phonons or spin–orbit coupling", "program": "dft", "known_error": "In our test on PbTe, whose gap spin–orbit coupling nearly closes, this method falsely made it a solar cell of 28% efficiency."}, "notes": ["Local fields would lower the index and the absorption most for light polarised perpendicular to its layers. In our tests on four layered semiconductors, that index less the one within the layers was 0.2 to 0.6 too high, so a large birefringence may be half the real one, and a small one many times too small or of the wrong sign.", "Coordinates of k are in the reciprocal axes of the conventional cell.", "The remaining notes are on the crystal's structure and ground state.", "With spin–orbit coupling a gap in r²SCAN+rVV10 is usually too narrow, so it needn't be nearer the real one than the gap without."], "caution": "Some of these results are doubtful; see the notes after them.", "values": {"refractive_index_at_long_wavelengths": 8.66, "electronic_permittivity": 75.1, "refractive_index_at_589_nm": 4.31, "refractive_index_at_589_nm_by_polarisation": {"across c": 4.22, "along c": 4.51}, "birefringence_at_long_wavelengths": 1.069, "birefringence_at_589_nm": 0.297, "abbe_number": null, "onset_of_direct_absorption_at_1_per_μm_eV": 0.3, "onset_above_band_gap_eV": 0.01, "onset_of_direct_absorption_at_10_per_μm_eV": 0.56, "direct_absorption_at_589_nm_per_μm": 120, "efficiency_of_an_ideal_solar_cell_0.5_μm_thick_by_direct_absorption_percent": 4.8}, "structure": {"cell": {"a": 4.239, "c": 17.031}, "sites": [["Sn", "2d", "1/3", "2/3", 0.1148], ["As", "2c", 0, 0, 0.3325], ["Te", "1a", 0, 0, 0], ["Te", "2d", "1/3", "2/3", 0.419], ["Te", "2d", "1/3", "2/3", 0.7739]], "relaxed_in": "r²SCAN+rVV10", "starting_structure": "a calculated one, made by putting other elements into a structure from the Materials Project or the Crystallography Open Database and relaxing it with the learned potential PET-OMat"}, "ground_state": {"method": "r²SCAN+rVV10", "program": "dft", "energy_above_hull_meV_per_atom": 34, "magnetic_order": "none"}, "notes_on_the_results": {"notes": ["Spin–orbit coupling takes much of HSE06's gap, so this spectrum, which lacks it, may be far from the real one.", "Every transition is moved up by 0.12 eV, which makes the least direct gap 0.30 eV, as in HSE06. That is also its band gap, to within 0.02 eV.", "The transition across r²SCAN+rVV10's least direct gap, at a point near k = (0.1, 0, 0.32), is allowed: its Kane energy 2|p|²/m is 1.07 eV, as a mean over polarisations (0.23 across c and 2.7 along c).", "The polarisations' onsets lie close together: their spread, from where one reaches 1 per μm to where all do, is 0.01 eV.", "Up to 7 eV, the mean ε₂, smoothed, has a peak of 102 at 1.3 eV.", "Light of 589 nm lies above the direct gap, so the index there is the real part of a complex one, which we haven't tested and which can change fast with the wavelength. The mean index doesn't rise from 656 nm to 486, where it is 4.04 and 2.36, so it has no Abbe number.", "Sunlight (AM1.5G) offers 69.0 mA/cm² above the band gap of 0.29 eV, of which a film 500 nm thick on a mirror, with no reflection at its front, absorbs 68.8. With only the radiative loss of a perfect absorber with that gap, a film's efficiency would be 4.8%.", "Spin–orbit coupling, which is left out, narrows the least direct gap by 0.07 eV, and may move the onsets by as much. A solar cell's efficiency could be far from this one.", "Spin–orbit coupling may invert these bands, which would make this spectrum's edge false.", "The onsets share the error of HSE06's gap. In our tests on 27 semiconductors to which it gave under 1 eV, HSE06 missed the measured gap by 0.2 eV on average.", "The remaining notes are on the crystal's structure and ground state.", "In r²SCAN+rVV10, a gap as narrow as this crystal's is often half the real one, or less."]}, "run_times": {"this_property": ["HSE06 single point with band energies, 6 runs (9 atoms, 98 k-points): from 41 s (bands at 21 k-points) to 1.8 min (bands at 8 k-points) on 16 vCPUs (AMD EPYC), summing to 6.2 min.", "r²SCAN+rVV10 single point with independent-particle optics, 2 runs (9 atoms, 162 k-points): 28 s (1 k-point for the optics, 13 empty bands) and 16 min (48 empty bands) on 4 vCPUs (AMD EPYC).", "Together these used 2.7 vCPU-hours."]}}